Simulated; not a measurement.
{"step": "SiH2Cl2* → SiHCl2* + H*", "covered_by": "CH3O*, 12 in the cell, or 7.9 a nm²", "face": "TaSi₂(10-12)", "about": "Part of a network of reactions for the thermal atomic layer deposition of TaSi2 on itself. The slab was cut from the crystal at rev-vdW-DF2's lattice (a = 4.800, c = 6.586 Å), and is 7.6 Å thick, with its lowest 52% of atoms held and Si outermost. In rev-vdW-DF2 it had the lowest surface energy of 24 endings of 6 low-index faces that aren't polar, each in its smallest cell, at chemical potentials midway between those of the film's equilibria with its two neighbouring solids. In rev-vdW-DF2's tests of this slab with Cl, CO and an adatom, a finer k-mesh than the energies' moved an energy of adsorption by up to 0.009 eV (0.6%), a wider cell (where the site was the same) by 0.01 eV (0.7%), and more held layers by 0.06 eV (3.8%), where the percentages are of those energies' mean size.", "method": "Plane-wave PAW DFT in our DFT code. rev-vdW-DF2 made the structures and vibrations, from starts that learned potentials proposed, and r²SCAN+rVV10, optB88-vdW and RPBE are single points on those structures. optB88-vdW is close kin to rev-vdW-DF2, so their agreement shows little. RPBE has no dispersion, so it binds large fragments too weakly, to the slab and to each other. A star marks what is adsorbed. Energies are electronic, with no zero-point energy unless they say so. PET-MAD ran with D3 dispersion. The slab is Ta27Si60, with its lowest 45 atoms held, in a cell of 1.53 nm² by 25 Å, with a dipole correction. Its k-mesh is 2×2 shifted for structures and 3×3 shifted for energies, which are extrapolated from a Gaussian smearing of 0.2 eV. Each energy had a search for lower electronic states. rev-vdW-DF2's also tested for a magnet, and the other methods have spin only where it found one. In a bond or a structure the slab's atoms are marked (s) and the layer's (l), and z is from the slab's highest atom under the layer alone. Atoms count as bonded within 1.22 times the sum of their covalent radii plus 0.1 Å, and hollows of different stacking aren't told apart. Wavenumbers are with the slab held still, so by the reduced mass the stretch of a bond to one of its atoms is too low, by up to about half where that atom is much the lighter. The layer is held still too, so the stretch of a heavy atom's bond to one of its light atoms can be several times too low. The layer's copies are spectators, and whatever the equation names is added to them. Every structure has that same count, which stay whole on the slab but are arranged anew, and its energy is taken against the layer alone, as its own search arranged it, which needn't be the lowest way. What is added can squeeze the spectators into the rest of a small cell, which can cost more than on a wide face at this coverage. Only a metal atom that is added, bare or in a complex, may bond to spectators, and not if one of its ligands is their like. Any other bond to one counts as another species, and so as another step. Whether such a layer would form, or last at a process's temperature, isn't tested here. Each reactant and product is at its lowest found, in a cell of its own with the whole layer. But SiH2Cl2* was sought by landing the free molecule, so a lower form may lie behind a barrier. A path may pass through such a form, and the values still count from the given one.", "the_layer_alone_in_rev-vdW-DF2": {"copies_by_their_bonds": {"O to 1 Si and 1 Ta": 7, "O to 1 Si": 5}, "it_rebuilds_the_face": "It moves atoms of the slab by up to about 1.5 Å."}, "search": "The learned potential PET-MAD began 18 scans and 40 guesses with the bonds half made, tried tops in 64 further arrangements of the spectators, and refined the lowest. DFT tried 2 of its lowest paths, and a lower one may exist. Moves between sites, of the spectators too, are taken to be faster than the step.", "known_errors": ["Against 15 barriers of small molecules on Ru, Rh, Ir and NiAl, derived from measurements (three are those of functionals that match molecular beams, one of them RPBE), the mean absolute error was 0.41 eV (46% of the mean size) in rev-vdW-DF2, 0.50 (55%) in r²SCAN+rVV10, 0.35 (39%) in optB88-vdW and 0.16 (18%) in RPBE. On average rev-vdW-DF2 put the 7 from the gas 0.56 eV (77%) too low, the 5 splittings on the surface 0.29 eV (31%) too low and the 3 recombinations 0.28 eV (22%) too high. In rev-vdW-DF2, 29 differences between them of over 0.2 eV (0.87 on average) were 58% off, and 86% had the right sign. So rev-vdW-DF2 missed our pass mark (0.2 eV and 25%, with differences under 50% off and 85% right in sign). RPBE met it. Trends between faces are barely tested. No measured case had a halogen, a precursor or a large ligand, or was on Mo or a silicide.", "That check is of clean faces. Among spectators only two values were checked, water's binding among O on Ru and CO's barrier to burning among O on Rh (with 0.44 of a layer, against the measured 0.5), and the mean absolute error was 0.18 eV (20% of the mean size) in rev-vdW-DF2, 0.33 (37%) in r²SCAN+rVV10, 0.18 (21%) in optB88-vdW and 0.27 (30%) in RPBE. These are too few for a pass.", "A lower arrangement may exist. A fragment that is no step's reactant has seldom had such a start.", "Of 161 random states and tops on covered faces, a search twice as long from another seed found one lower by over 0.1 eV for 29 (18%), by 1.12 eV at most, and only a higher one for 25. It found one for 1 of the 2 that had none.", "In 14 random cases with no spin in the narrower cells, VASP's r²SCAN+rVV10 gave the saddles' heights over their two ends within 0.008 eV of this program's on average (1.0% of their mean size), and 0.04 eV at worst."], "outcome": "The top is a saddle that was converged on DFT's forces, with a negative curvature along its mode. DFT relaxations from its two sides gave the structures before and after it. Those could stop at 0.05 eV/Å, so either may be a shelf and no true minimum.", "top_above_the_reactants_eV": {"covered": {"r²SCAN+rVV10": 0.7, "optB88-vdW": 0.75, "RPBE": 2.1}, "clean": {"rev-vdW-DF2": 0.04, "r²SCAN+rVV10": 0.06, "optB88-vdW": 0.05, "RPBE": 0.06}}, "top_above_the_free_molecule_eV": {"covered": {"r²SCAN+rVV10": 0.35, "optB88-vdW": 0.3, "RPBE": 2.3, "signs": "agree"}, "clean": {"rev-vdW-DF2": -0.84, "r²SCAN+rVV10": -0.85, "optB88-vdW": -0.68, "RPBE": 0.08}}, "top_above_the_products_eV": {"covered": {"r²SCAN+rVV10": 1.17, "optB88-vdW": 0.78, "RPBE": 1.15}, "clean": {"rev-vdW-DF2": 0.39, "r²SCAN+rVV10": 0.52, "optB88-vdW": 0.48, "RPBE": 0.39}}, "reaction_energy_eV": {"covered": {"rev-vdW-DF2": -0.29, "r²SCAN+rVV10": -0.47, "optB88-vdW": -0.03, "RPBE": 0.95, "range": "1.42 eV, 326% of their mean size (0.44 eV without RPBE)", "signs": "differ, but only by RPBE's"}, "clean": {"rev-vdW-DF2": -0.35, "r²SCAN+rVV10": -0.46, "optB88-vdW": -0.43, "RPBE": -0.33}}, "rise_of_the_top_from_the_clean_face_eV": {"r²SCAN+rVV10": 1.2, "optB88-vdW": 0.98, "RPBE": 2.21, "signs": "agree"}, "rates": {"about": "By transition-state theory, at kT/h over the highest in free energy of the top and the two sides, with no tunnelling, diffusion or count of equivalent paths. Where two fragments meet, a constant is per site, and is to be multiplied by both coverages. The adsorbate's atoms vibrate harmonically on a rigid slab, with imaginary modes and those under 50 cm⁻¹ raised to that, which understates the entropy of what is loosely bound. They leave out the layer's own vibrations and the entropy of its arrangements.", "°C": [200, 300, 400], "forward": {"rev-vdW-DF2_zero_point_change_to_the_top_eV": -0.09, "rev-vdW-DF2_prefactor_over_the_top_at_300_°C_per_s": "1.1e+11", "log10_rate_constant_per_s": {"rev-vdW-DF2": [4.1, 5.4, 6.2], "r²SCAN+rVV10": [4.6, 5.7, 6.6], "optB88-vdW": [4.0, 5.2, 6.1], "RPBE": [-10.3, -6.6, -3.9], "range": [14.9, 12.3, 10.5], "range_without_RPBE": [0.6, 0.5, 0.5]}}, "backward": {"rev-vdW-DF2_zero_point_change_to_the_top_eV": -0.04, "rev-vdW-DF2_prefactor_over_the_top_at_300_°C_per_s": "1.3e+13", "log10_rate_constant_per_s": {"rev-vdW-DF2": [2.4, 4.3, 5.7], "r²SCAN+rVV10": [1.0, 3.2, 4.7], "optB88-vdW": [5.1, 6.5, 7.6], "RPBE": [1.2, 3.3, 4.8], "range": [4.1, 3.3, 2.9], "range_without_RPBE": [4.1, 3.3, 2.9]}}, "from_the_gas": {"about": "Of an ideal gas that is trapped at every collision, and then either leaves or takes this step, on 15 sites a nm². It assumes a free way to where the path begins, which may be a ready hole in the layer, so the real chance may be orders of magnitude lower.", "collisions_per_site_and_s_at_10_Pa": [8000.0, 7300.0, 6700.0], "log10_chance_per_collision_if_the_way_in_is_free": {"rev-vdW-DF2": [-8.8, -8.0, -7.4], "r²SCAN+rVV10": [-8.1, -7.4, -6.8], "optB88-vdW": [-7.6, -7.0, -6.5], "RPBE": [-28.9, -24.5, -21.5], "range": [21.3, 17.5, 15.0], "range_without_RPBE": [1.2, 1.0, 0.9]}}}, "in_rev-vdW-DF2": {"apart": {"SiH2Cl2*": "it lies clear of the slab", "SiHCl2*": "Si to 1 Si and 2 Ta; H to 1 Ta", "H*": "H to 1 Si and 1 Ta"}, "along_the_path": {"before": {"eV_against_the_top_on_the_structures_mesh": -0.03, "parting_Si2–H3_Å": 1.82, "bonded": "Cl to 1 Si and 1 Ta; Si to 1 Si and 1 Ta; H to 1 Ta"}, "top": {"eV_against_the_top_on_the_structures_mesh": 0.0, "parting_Si2–H3_Å": 2.13, "bonded": "Cl to 1 Si and 1 Ta; Si to 1 Si and 1 Ta; H to 1 Ta"}, "after": {"eV_against_the_top_on_the_structures_mesh": -0.02, "parting_Si2–H3_Å": 2.41, "bonded": "Cl to 1 Ta; Si to 1 Si and 1 Ta; H to 1 Si and 1 Ta"}}, "at_the_top": {"bonds_to_the_slab_Å": {"Cl1–Ta(s)": [2.65], "Cl1–Si(s)": [2.69], "Si2–Ta(s)": [2.52], "Si2–Si(s)": [2.7], "H3–Ta(s)": [1.86]}, "own_bonds_Å": {"Cl1–Si2": 2.29, "Si2–H4": 1.51, "Si2–Cl5": 2.16}, "bader_charge_e": -0.98, "bader_charges_e": {"Cl1": -0.7, "Si2": 1.48, "H3": -0.37, "H4": -0.64, "Cl5": -0.75}, "work_function_eV": {"the_layer_alone": 3.07, "with_it": 3.35}, "wavenumbers_cm-1": "342i 74 108 137 161 176 214 264 311 428 557 686 805 1552 2031", "to_the_nearest_spectators_Å": ["H3–H(l) 2.14", "H4–H(l) 2.31", "Cl1–H(l) 2.46"], "structure_Å": "Cl1 0.00 0.00 0.60; Si2 -0.66 2.19 0.43; H3 -0.56 4.08 -0.53; H4 -2.03 1.99 1.04; Cl5 0.14 2.90 2.31; Ta(s) 1.39 -0.12 -1.64; Si(s) -2.29 -1.33 0.12; Ta(s) -0.17 2.92 -1.93; Si(s) -2.62 1.72 -1.37; H(l) -0.36 5.56 1.01; H(l) -3.76 3.10 2.10; H(l) 2.26 0.78 1.17"}}, "notes": ["SiH2Cl2* is bound differently on the clean face (Si to 1 Si and 2 Ta; H to 1 Ta (×2)), so the two faces' values are of unlike states.", "In RPBE the reactant lies above the free molecule at this structure, so barriers and rates from that state mean little there."], "doubts": ["Some of these results are doubtful; see the notes after them."], "notes_on_the_results": {"doubts": ["SiH2Cl2*, with the layer, moves an atom of the slab by about 1.41 Å, so it doesn't simply lie on the face as that was cut.", "In rev-vdW-DF2 1 of 6 starts of SiH2Cl2* didn't stay as they were. The lowest of those became SiHCl* + Cl* + H*, 0.36 eV above the given state, which may be short-lived.", "On PET-MAD 38 of 112 starts of SiH2Cl2* broke up, so it may split where it reaches the slab, as most of those starts put it in a ready hole in the layer. Its state is only the lowest that stayed whole.", "In rev-vdW-DF2 2 of 4 starts of SiH2Cl2* on the clean face didn't stay as they were. The lowest of those became SiHCl2* + H*, 0.06 eV above the given state, which may be short-lived.", "SiHCl2*, with the layer, moves an atom of the slab by about 0.99 Å, so it doesn't simply lie on the face as that was cut.", "In rev-vdW-DF2 1 of 5 starts of SiHCl2* on the clean face didn't stay as they were. The lowest of those became SiCl* + Cl* + H*, 0.55 eV below the given state, which may be short-lived.", "H*, with the layer, moves an atom of the slab by about 1.41 Å, so it doesn't simply lie on the face as that was cut.", "The top, with the layer, moves an atom of the slab by about 1.71 Å, so it doesn't simply lie on the face as that was cut.", "In rev-vdW-DF2 the minimum just after the top is shallow, and lies about 1.01 eV above the products' own states. The way on from there wasn't followed, so the barrier may be too low."]}, "run_times": ["a search for a fragment's layers with the learned potential PET-MAD (197 atoms): 11,168 s on 16 vCPUs (AMD EPYC).", "anneals by molecular dynamics, and relaxations with a learned potential, and not DFT (147 atoms): 72 s on one shared H100.", "relaxations with a learned potential, and not DFT (147 atoms): 4 s on one shared H100.", "rev-vdW-DF2 relaxation of a slab in our DFT code, 5 runs (147 atoms): 308 to 892 s each on 16 vCPUs (AMD EPYC, Intel Xeon).", "rev-vdW-DF2 single point on a slab in our DFT code, with a search for lower electronic states, 5 runs (147 to 152 atoms): 45 to 1,257 s each on 16 vCPUs (AMD EPYC, Intel Xeon).", "a search for a fragment's poses with the learned potential PET-MAD (92 atoms): 640 s on 16 vCPUs (AMD EPYC).", "a search for a step's saddles with the learned potential PET-MAD, 2 runs (92 to 152 atoms): 696 to 2,298 s each on 16 vCPUs (AMD EPYC).", "a search for a fragment's poses among spectators with the learned potential PET-MAD (152 atoms): 2,730 s on 16 vCPUs (AMD EPYC).", "rev-vdW-DF2 search for a saddle and its ends in our DFT code, with the learned potential PET-MAD choosing the steps (152 atoms): 1,155 s on 16 vCPUs (Intel Xeon).", "r²SCAN+rVV10 single point on a slab in our DFT code, with a search for lower electronic states, 3 runs (147 to 152 atoms): 202 to 373 s each on 16 vCPUs (AMD EPYC, Intel Xeon).", "optB88-vdW single point on a slab in our DFT code, with a search for lower electronic states, 3 runs (147 to 152 atoms): 116 to 154 s each on 16 vCPUs (AMD EPYC, Intel Xeon).", "RPBE single point on a slab in our DFT code, with a search for lower electronic states, 3 runs (147 to 152 atoms): 90 to 227 s each on 16 vCPUs (AMD EPYC, Intel Xeon).", "rev-vdW-DF2 force constants of an adsorbate by finite differences in our DFT code (152 atoms): 1,770 s on 16 vCPUs (Intel Xeon)."]}